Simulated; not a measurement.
{"formula": "V4C3", "space_group": "Cmmm", "property": "orbital make-up of the electronic states", "method": {"name": "r²SCAN, with Löwdin's projections of the states", "program": "our DFT code", "known_error": "In our tests on 61 crystals, our DFT code and VASP agreed within 0.05 eV on a centre and 1 point on a share nine times in ten, but another choice of orbitals often changes a share by 10 to 60% of itself, and typically moves a centre by 0.1 eV, or by 0.3 for an early metal's d and 0.7 for a metal's p."}, "notes": ["Our DFT code projects the states on free atoms' orbitals, made orthogonal by Löwdin's method, and our own script averages over energy, so counts and shares are approximate.", "A shell's centre is the mean energy of the middle 80% of its filled states, over all its element's atoms, and its marks are the means around their 10% and 90% points. Its count includes its share of the bonds, so a formally empty shell has one too.", "Energies are from the Fermi level, and states are counted down to −17 eV. A shell may have gaps between its marks, so its centre is a mean and needn't be a level. Weight in a distant band can pull a mark far out, and the centre too.", "Densities of states are of both spins, and are converged to about 5%, except beside narrow peaks and in dips. Those at the Fermi level are averaged over about 0.1 eV, so beside a steep edge they take in its tail.", "The rest of the states lies in shells that aren't named, such as most elements' outer s, or in no orbital, as between the atoms. Most metals' empty p shells aren't projected on, so their neighbours' counts and shares take in part of that weight."], "structure": {"cell": {"a": 5.757, "b": 8.237, "c": 2.911}, "sites": [["V", "4g", 0.2581, 0, 0], ["V", "4j", 0, 0.2578, 0.5], ["C", "2c", 0.5, 0, 0.5], ["C", "4e", 0.25, 0.25, 0]], "relaxed_in": "r²SCAN", "starting_structure": "a calculated one from the Alexandria database"}, "values": {"filled_shells": {"V 3d": {"electrons_per_atom": 3.8, "centre_eV": -3.1, "lower_mark_eV": -7.5, "upper_mark_eV": -0.5}, "C 2p": {"electrons_per_atom": 3.3, "centre_eV": -4.67, "lower_mark_eV": -6.5, "upper_mark_eV": -2.8}}, "states_at_the_fermi_level_per_eV_per_atom": 0.61, "mean_states_per_eV_per_atom_in_ranges_from_the_fermi_level": {"−1.5 to 0 eV": 0.45, "−0.3 to 0 eV": 0.56, "0 to 0.3 eV": 0.54, "0 to 1.5 eV": 0.84}, "shares_at_the_fermi_level_percent": {"V 3d": 91, "C 2p": 7, "the rest": 2}, "states_at_the_fermi_level_per_eV_per_atom_of_its_element": {"V 3d": 0.97, "C 2p": 0.095}}, "ground_state": {"method": "r²SCAN", "program": "our DFT code", "energy_above_hull_meV_per_atom": 64, "magnetic_order": "none"}, "notes_on_the_results": {"notes": ["Within 1.5 eV of the Fermi level the density of states, per eV and atom and averaged over about 0.1 eV, is highest (1.51) at the upper end of that range. Within 1.5 eV of the Fermi level it is lowest (0.36) at −1.20 eV."]}, "run_times": {"this_property": ["Our DFT code, r²SCAN single point with density of states (7 atoms, 768 k-points, 4,312-point k-mesh for the density of states): 11 s on 16 vCPUs (AMD EPYC)."]}}